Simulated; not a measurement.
{"formula": "YPtAl", "space_group": "P2_1/m", "property": "relaxed structure and formation energy", "method": {"name": "r²SCAN", "program": "dft", "known_error": "On alloys and other crystals with few anions or none in our tests, it missed measured formation enthalpies by 0.05 eV per atom and volumes by 1.5% on average. Its competing phases and elements may have used any of our builds. Put on one zero, their energies agreed within 0.13 meV per atom in nine of ten, but about one magnetic run in fifty ended in another state."}, "notes": ["A learned potential took the relaxation's first steps, and DFT finished it. No distortion of lower symmetry was looked for, except any that an order of spins or orbitals brings, so the crystal may be unstable against one.", "The values with spin–orbit coupling rest on a further run, with no atom moved. All the others leave it out.", "The hull is built from a list of measured and predicted phases of these elements, in the same method. Most of those were relaxed by a learned potential and then loosely by DFT, which in a few left the potential's cell as it was.", "In our tests the cohesive energies of 22 transition metals missed by 0.4 eV per atom on average, and a compound carries its elements' errors in proportion.", "The states at the Fermi level are averaged over about 0.1 eV.", "A label such as Y1 counts that element's sites, in the structure's order.", "The formation energy is relative to hcp Y (ferromagnetic in r²SCAN, unlike the real metal; the moments lower that metal by about 40 meV per Y atom), fcc Pt and fcc Al."], "structure": {"cell": {"a": 7.019, "b": 4.266, "c": 11.835, "beta": 91.27}, "sites": [["Y", "2e", 0.0256, 0.25, 0.3745], ["Y", "2e", 0.1536, 0.25, 0.0806], ["Y", "2e", 0.5295, 0.25, 0.292], ["Pt", "2e", 0.2758, 0.25, 0.5723], ["Pt", "2e", 0.729, 0.25, 0.0916], ["Pt", "2e", 0.7631, 0.25, 0.7563], ["Al", "2e", 0.1421, 0.25, 0.7975], ["Al", "2e", 0.5046, 0.25, 0.9167], ["Al", "2e", 0.6471, 0.25, 0.5434]], "relaxed_in": "r²SCAN", "before_relaxation": {"source": "a calculated one from the Alexandria database", "space_group": "P2_1/m", "cell": {"a": 7.036, "b": 4.289, "c": 11.889, "beta": 90.68}, "sites": [["Y", "2e", 0.0224, 0.25, 0.3741], ["Y", "2e", 0.1524, 0.25, 0.0804], ["Y", "2e", 0.5261, 0.25, 0.2927], ["Pt", "2e", 0.2758, 0.25, 0.5722], ["Pt", "2e", 0.727, 0.25, 0.0908], ["Pt", "2e", 0.7669, 0.25, 0.7556], ["Al", "2e", 0.1449, 0.25, 0.7968], ["Al", "2e", 0.5057, 0.25, 0.9154], ["Al", "2e", 0.6504, 0.25, 0.5436]]}}, "values": {"formation_energy_eV_per_atom": -1.215, "energy_above_hull_meV_per_atom": 26, "cohesive_energy_eV_per_atom": 5.68, "band_gap_eV": 0.0, "states_at_fermi_level_per_eV_per_atom": 0.54, "unenhanced_sommerfeld_coefficient_mJ_per_K2_per_mol_of_atoms": 1.28, "density_g_per_cm3": 8.75, "volume_Å3_per_atom": 19.68, "magnetic_order": "none", "formation_energy_with_spin_orbit_eV_per_atom": -1.21, "band_gap_with_spin_orbit_eV": 0.0, "states_at_fermi_level_with_spin_orbit_per_eV_per_atom": 0.54, "dimensions_of_bonding": 3, "is_polar": false, "nearest_neighbours_Å": {"Pt–Al": 2.57, "Y–Pt": 2.78}, "neighbours": {"Y1": "5 Pt (1 at 2.90, 2 at 3.04 and 2 at 3.08 Å), 5 Al (2 at 3.16, 2 at 3.27 and 1 at 3.36 Å) and 5 Y at 3.60 to 3.69 Å", "Y2": "5 Pt (2 at 2.93, 1 at 2.99 and 2 at 3.08 Å), 6 Al at 3.17 to 3.35 Å and 4 Y (2 at 3.56, 1 at 3.59 and 1 at 3.61 Å)", "Y3": "5 Pt (1 at 2.78, 2 at 2.98 and 2 at 3.01 Å), 7 Al at 3.07 to 3.33 Å and 3 Y (1 at 3.59, 1 at 3.60 and 1 at 3.69 Å)", "Pt1": "4 Al (2 at 2.60, 1 at 2.64 and 1 at 2.85 Å) and 5 Y (1 at 2.90, 2 at 2.98 and 2 at 3.08 Å)", "Pt2": "5 Al (1 at 2.57, 2 at 2.65 and 2 at 2.69 Å) and 4 Y (1 at 2.78, 1 at 2.99 and 2 at 3.08 Å)", "Pt3": "3 Al (1 at 2.63, 1 at 2.65 and 1 at 2.69 Å) and 6 Y (2 at 2.93, 2 at 3.01 and 2 at 3.04 Å)", "Al1": "4 Pt (2 at 2.65, 1 at 2.69 and 1 at 2.85 Å), 1 Al at 2.88 Å and 7 Y (2 at 3.16, 4 at 3.33 and 1 at 3.35 Å)", "Al2": "4 Pt (1 at 2.57, 1 at 2.65 and 2 at 2.69 Å), 3 Al (1 at 2.88 and 2 at 2.91 Å) and 5 Y (1 at 3.17, 2 at 3.21 and 2 at 3.27 Å) [distorted cuboctahedron]", "Al3": "4 Pt (2 at 2.60, 1 at 2.63 and 1 at 2.64 Å), 6 Y at 3.07 to 3.36 Å and 2 Al at 3.13 Å"}, "shortest_distances_of_other_pairs_Å": {"Pt–Pt": 3.98}, "lowest_mixture_of_other_formulas": [{"formula": "YPtAl2", "space_group": "Cmcm", "share_of_atoms": 0.667, "formation_energy_eV_per_atom": -1.08, "structure_is_by_analogy": true}, {"formula": "YPt", "space_group": "Pnma", "share_of_atoms": 0.333, "formation_energy_eV_per_atom": -1.351, "structure_is_from": "the Materials Project"}], "energy_above_that_mixture_meV_per_atom": -45}, "notes_on_the_results": {"notes": ["The crystal lies 26 meV per atom above another structure of this formula, one from the Materials Project in space group Pnma. That structure has a formation energy of −1.241 eV per atom and 19.6 Å³ per atom, and is listed with 12 atoms in its primitive cell. On its own mesh of k-points, that structure's gap is zero in r²SCAN. The Materials Project or the COD lists a sample in that space group.", "No lower state came from starting with parallel or opposed spins."]}, "run_times": {"relaxation_and_ground_state": ["The learned potential PET-MAD, first guess at the structure, which DFT may not use (18 atoms): 11 s on 4 vCPUs (AMD EPYC).", "r²SCAN single point (18 atoms, 24 k-points, spin-polarised): 39 s on 4 vCPUs (Intel Xeon).", "r²SCAN single point, 11 runs (18 atoms): from 6 s to 32 s (both of those: 100 k-points, spin-polarised, light settings) on 16 vCPUs, summing to 4.1 min.", "r²SCAN relaxation (18 atoms, 112 k-points, 5 steps): 34 s on 16 vCPUs (Intel Xeon).", "r²SCAN single point with band energies (18 atoms, 140 k-points, bands at 195 k-points): 27 s on 16 vCPUs (Intel Xeon).", "r²SCAN single point with density of states (18 atoms, 72 k-points, 576-point k-mesh for the density of states): 11 s on 16 vCPUs (AMD EPYC).", "r²SCAN+SOC single point with density of states (18 atoms, 72 k-points, 576-point k-mesh for the density of states): 1.9 min on 16 vCPUs (Intel Xeon).", "Together these used 2.0 vCPU-hours."]}}